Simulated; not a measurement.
{"formula": "GdRh2", "space_group": "Fd-3m", "property": "relaxed structure and formation energy", "method": {"name": "r²SCAN", "program": "dft", "known_error": "On alloys and other crystals with few anions or none in our tests, it missed measured formation enthalpies by 0.05 eV per atom and volumes by 1.5% on average. Its competing phases and elements may have used one too. Put on one zero, their energies agreed within 0.13 meV per atom in nine of ten, but about one magnetic run in fifty ended in another state."}, "notes": ["A learned potential took the relaxation's first steps, and DFT finished it. No distortion of lower symmetry was looked for, except any that an order of spins or orbitals brings, so the crystal may be unstable against one.", "The hull is built from a list of measured and predicted phases of these elements, in the same method. Most of those were relaxed by a learned potential and then loosely by DFT, which in a few left the potential's cell as it was.", "In our tests the cohesive energies of 22 transition metals missed by 0.4 eV per atom on average, and a compound carries its elements' errors in proportion.", "The states at the Fermi level are averaged over about 0.1 eV.", "The formation energy is relative to ferromagnetic hcp Gd and fcc Rh.", "Our list of phases has no other structure of this formula, so none was compared.", "r²SCAN can choose the wrong magnetic order in a metal."], "structure": {"origin_choice": 2, "cell": {"a": 7.523}, "sites": [["Gd", "8a", 0.125, 0.125, 0.125], ["Rh", "16d", 0.5, 0.5, 0.5]], "relaxed_in": "r²SCAN", "before_relaxation": {"source": "a calculated one from the Materials Project", "space_group": "Fd-3m", "origin_choice": 2, "cell": {"a": 7.531}, "sites": [["Gd", "8a", 0.125, 0.125, 0.125], ["Rh", "16d", 0.5, 0.5, 0.5]]}}, "values": {"formation_energy_eV_per_atom": -0.736, "energy_above_hull_meV_per_atom": 0, "cohesive_energy_eV_per_atom": 5.7, "band_gap_eV": 0.0, "states_at_fermi_level_per_eV_per_atom": 0.48, "unenhanced_sommerfeld_coefficient_mJ_per_K2_per_mol_of_atoms": 1.13, "density_g_per_cm3": 11.33, "volume_Å3_per_atom": 17.74, "magnetic_order": "ferromagnetic", "kind_of_order_is_decided_in_this_method": true, "net_moment_μB_per_formula_unit": 7.03, "dimensions_of_bonding": 3, "is_polar": false, "nearest_neighbours_Å": {"Rh–Rh": 2.66, "Gd–Rh": 3.12}, "neighbours": {"Gd": "12 Rh at 3.12 Å and 4 Gd at 3.26 Å", "Rh": "6 Rh at 2.66 Å and 6 Gd at 3.12 Å [icosahedron]"}, "lowest_mixture_of_other_formulas": [{"formula": "GdRh3", "space_group": "P6_3/mmc", "share_of_atoms": 0.667, "formation_energy_eV_per_atom": -0.564, "structure_is_from": "the Materials Project"}, {"formula": "GdRh", "space_group": "Pm-3m", "share_of_atoms": 0.333, "formation_energy_eV_per_atom": -0.776, "structure_is_from": "the Materials Project"}], "energy_above_that_mixture_meV_per_atom": -101}, "measured": ["The measured enthalpy of formation is −0.678 ± 0.017 eV per atom, by direct synthesis calorimetry, taken here to be of the form with space group Fd-3m (Guo and Kleppa, Journal of Alloys and Compounds, 1995).", "The measured net moment is about 7 μB per formula unit, by magnetic measurements (Tari et al., Journal of the Less-Common Metals, 1981).", "A measured enthalpy of formation is usually for about 298 K, and from the elements in their standard states. It includes zero-point motion and the heat that the compound and its elements take up from 0 K, which a calculated formation energy leaves out.", "A measured moment includes the orbital part, which a calculation without spin–orbit coupling leaves out.", "Measured: formation enthalpy -196 kJ/mol (give or take 0.017, by direct synthesis calorimetry).", "Measured: formation enthalpy -196.2 kJ/mol, or -0.6778 eV/atom (powder, direct synthesis calorimetry).", "Measured: net moment 2.33 μB/atom (roughly, by magnetic measurements).", "Measured: saturation moment per atom 2.343 μB (magnetisation in fields up to 50 kOe).", "Measured: saturation moment per atom 2.27 μB (cubic Laves)."], "notes_on_the_results": {"notes": ["The relaxed crystal is itself among the listed phases, one from the Materials Project, and the Materials Project or the COD lists a sample in its space group."]}, "run_times": {"relaxation_and_ground_state": ["r²SCAN single point, 7 runs (spin-polarised): from 6 s (6 atoms, 5×5×5 k-mesh) to 26 s (12 atoms, 256 k-points, light settings) on 4 vCPUs (AMD EPYC), summing to 1.7 min.", "r²SCAN single point, 3 runs (spin-polarised): from 13 s (12 atoms, 216 k-points, light settings) to 27 s (24 atoms, 108 k-points, light settings) on 16 vCPUs (AMD EPYC), summing to 56 s.", "r²SCAN relaxation (6 atoms, 7×7×7 k-mesh, spin-polarised, 5 steps): 14 s on 4 vCPUs (AMD EPYC).", "r²SCAN single point with band energies (6 atoms, 1,024 k-points, bands at 83 k-points, spin-polarised): 24 s on 4 vCPUs (AMD EPYC).", "Together these used 24 vCPU-minutes."]}}